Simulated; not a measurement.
{"material": "amorphous Al₂Mg₂O₅ on GaN", "family": "amorphous insulators on GaN and silicon carbide", "design": {"channel": "GaN", "host": "Mg", "guest": "Al", "share": 0.5, "nitrogen": 0}, "what": "one cell of amorphous Al₂Mg₂O₅", "formula": "Al28Mg28O70", "method": "Quenched from the melt with the learned potential PET-MAD, which also gave the vibrations, and relaxed with its cell in r²SCAN (our DFT code). The gap with vibrations is from one snapshot, so its difference from the gap at rest is noisy. A gap is at Γ. It passes over one filled level for every 20 anions, and up to as many empty ones that are spread over fewer than ten atoms. The optical permittivity is from r²SCAN in VASP.", "check_against_measurements": {"summary": "Barriers for holes were compared with 18 photoemission values from three groups, mostly of simple oxides on GaN. A change of insulator within one group's values was 0.63 eV off, against 1.03 eV for predicting no change, but among the metal oxides alone it was hardly better than predicting no change. Barriers for electrons failed the same check (1.6 eV off, no better than no change), and oxynitrides, the interface's own dipole and the other properties are unchecked.", "properties": {"barrier for holes": {"bar": "missed, with an error in a change of 0.63 eV, where 0.5 was allowed and predicting no change gives 1.03", "least_change_taken_as_resolved": "0.65 eV"}}, "failed": {"barrier for electrons": "an error in a change of 1.63 eV, against a bar of 0.50 and 1.60 for predicting no change"}}, "known_limit": "Against 12 measured cases on GaN and SiC, ten of this method's conduction edges were within about 0.8 eV, as often high as low. MgO's was about 3 eV too low, and that of an oxide of Al and Ti 1.5 eV too high. So a change in the barrier for electrons between insulators was no better than predicting none.", "caveats": ["By our own rule, a cell is partly crystallised if its cations' strongest Bragg peak is over half a perfect crystal's. Glassy ones have 0.15 to 0.4 of it, and some lie between.", "The hybrid's gaps of these glasses can miss those of real films by about 2 eV either way. Silica's is 9.9 eV against a measured 8.9 (Afanas'ev and Stesmans, 2000), and MgO's barriers on GaN are 2.3 eV for holes and 0.1 for electrons, against a measured 1.2 and 2.8 (Supardan and colleagues, 2019)."], "quench_ps": 14.7, "partly_crystallised": false, "density_g_cm3": 2.804, "optical_permittivity_zz": 2.65, "gap_ev": {"r2scan": 3.911, "hse06": 4.979, "dielectric_dependent_pbe0": 6.955, "dielectric_dependent_pbe0_with_vibrations": 6.565}, "cations": {"Al": {"anions_around": 4.107, "median_bond_angstrom": 1.77}, "Mg": {"anions_around": 4.643, "median_bond_angstrom": 2.029}}, "largest_force_left_ev_angstrom": 0.03, "structure_from_learned_potential": {"lattice_angstrom": [[11.466, 0.0, 0.0], [0.0, 11.466, 0.0], [0.0, 0.0, 11.466]], "sites_fractional": [["O", 0.3657, 0.0358, 0.9781], ["Mg", 0.3075, 0.4887, 0.851], ["O", 0.4696, 0.4716, 0.9101], ["Al", 0.8677, 0.0816, 0.7422], ["O", 0.7685, 0.1913, 0.7019], ["O", 0.9174, 0.6797, 0.8644], ["O", 0.1411, 0.6561, 0.4823], ["O", 0.6153, 0.5985, 0.5273], ["Al", 0.8922, 0.9456, 0.5671], ["Al", 0.7301, 0.0184, 0.3371], ["O", 0.8079, 0.2693, 0.067], ["O", 0.5691, 0.6328, 0.7662], ["O", 0.8699, 0.514, 0.1015], ["O", 0.5296, 0.8991, 0.0833], ["Mg", 0.8602, 0.2182, 0.2281], ["O", 0.0776, 0.2884, 0.0222], ["Al", 0.7121, 0.5086, 0.1129], ["O", 0.3957, 0.5143, 0.3915], ["Al", 0.8544, 0.93, 0.1082], ["Al", 0.8354, 0.1325, 0.0063], ["Al", 0.2141, 0.0007, 0.962], ["Mg", 0.5889, 0.9855, 0.5281], ["Mg", 0.491, 0.6489, 0.4331], ["Mg", 0.4198, 0.7537, 0.1389], ["Al", 0.5419, 0.6075, 0.9159], ["Al", 0.2268, 0.3272, 0.0492], ["O", 0.433, 0.7101, 0.9632], ["Al", 0.3178, 0.1005, 0.4858], ["Mg", 0.9688, 0.646, 0.5318], ["Al", 0.7061, 0.7166, 0.5486], ["O", 0.7368, 0.8042, 0.0991], ["O", 0.6052, 0.4005, 0.1023], ["O", 0.825, 0.9257, 0.2618], ["O", 0.1606, 0.0819, 0.841], ["Al", 0.353, 0.8539, 0.5983], ["O", 0.6754, 0.5973, 0.9937], ["O", 0.5357, 0.2171, 0.9912], ["O", 0.2432, 0.6463, 0.8132], ["O", 0.616, 0.8318, 0.6093], ["Al", 0.4149, 0.1681, 0.9154], ["Mg", 0.1919, 0.6328, 0.6515], ["O", 0.2126, 0.1148, 0.5918], ["O", 0.0389, 0.5358, 0.6516], ["O", 0.9225, 0.0782, 0.1215], ["Al", 0.8231, 0.406, 0.5136], ["Al", 0.3711, 0.2194, 0.2897], ["Mg", 0.2655, 0.6268, 0.369], ["Mg", 0.8364, 0.6952, 0.0137], ["O", 0.95, 0.8406, 0.0349], ["Mg", 0.9027, 0.5471, 0.7541], ["O", 0.1148, 0.8886, 0.3209], ["O", 0.745, 0.0097, 0.0096], ["O", 0.3473, 0.9062, 0.2115], ["Mg", 0.9257, 0.379, 0.0117], ["O", 0.6566, 0.8308, 0.8575], ["Mg", 0.5953, 0.2287, 0.1696], ["O", 0.2517, 0.2993, 0.2108], ["O", 0.5985, 0.9444, 0.3578], ["Mg", 0.2602, 0.2006, 0.7416], ["Mg", 0.6068, 0.4955, 0.6606], ["O", 0.0762, 0.634, 0.0701], ["Mg", 0.068, 0.1598, 0.1404], ["Al", 0.9889, 0.5772, 0.1808], ["Mg", 0.767, 0.1888, 0.5227], ["O", 0.2507, 0.4729, 0.0201], ["O", 0.8261, 0.689, 0.6398], ["O", 0.5127, 0.7289, 0.2824], ["O", 0.1111, 0.2897, 0.7047], ["Al", 0.6526, 0.8864, 0.9995], ["O", 0.4077, 0.9774, 0.5191], ["O", 0.4112, 0.825, 0.7423], ["O", 0.3817, 0.2363, 0.4521], ["O", 0.5942, 0.1536, 0.539], ["O", 0.2033, 0.8575, 0.6287], ["O", 0.7485, 0.7449, 0.4037], ["Mg", 0.8151, 0.7869, 0.7793], ["O", 0.9133, 0.1333, 0.8755], ["O", 0.6448, 0.3473, 0.8209], ["O", 0.5102, 0.3094, 0.3058], ["Al", 0.203, 0.5694, 0.1239], ["Al", 0.5545, 0.2845, 0.4605], ["O", 0.8304, 0.9375, 0.7102], ["O", 0.1732, 0.0344, 0.1087], ["Al", 0.5671, 0.3616, 0.9539], ["O", 0.7018, 0.3377, 0.4515], ["O", 0.8744, 0.5288, 0.4422], ["O", 0.9164, 0.6738, 0.2679], ["O", 0.7815, 0.4446, 0.6605], ["Mg", 0.5624, 0.2339, 0.6943], ["Al", 0.4275, 0.0029, 0.1172], ["Al", 0.7948, 0.612, 0.3446], ["O", 0.2653, 0.0897, 0.3389], ["Mg", 0.1355, 0.9984, 0.6925], ["Al", 0.2126, 0.9733, 0.2461], ["Al", 0.1277, 0.4155, 0.6173], ["Al", 0.1273, 0.3541, 0.3122], ["O", 0.9091, 0.3814, 0.8451], ["O", 0.5114, 0.3678, 0.5909], ["O", 0.6856, 0.5503, 0.2575], ["Mg", 0.9503, 0.832, 0.3256], ["Al", 0.3239, 0.763, 0.8645], ["O", 0.3651, 0.7584, 0.4767], ["O", 0.4265, 0.1653, 0.7645], ["Al", 0.5621, 0.7844, 0.7457], ["O", 0.2965, 0.2681, 0.9261], ["O", 0.9673, 0.8336, 0.5004], ["Mg", 0.0622, 0.7511, 0.9471], ["Mg", 0.0591, 0.2046, 0.5545], ["O", 0.1529, 0.3604, 0.4676], ["Al", 0.7872, 0.3323, 0.767], ["Mg", 0.0489, 0.2382, 0.8555], ["O", 0.2115, 0.8511, 0.926], ["O", 0.9831, 0.0621, 0.6305], ["Mg", 0.6628, 0.8057, 0.2598], ["Mg", 0.3564, 0.4048, 0.5201], ["O", 0.7892, 0.0216, 0.4819], ["O", 0.2947, 0.6541, 0.2015], ["Mg", 0.4416, 0.8732, 0.3568], ["Mg", 0.1371, 0.8238, 0.4754], ["Mg", 0.5226, 0.4735, 0.2707], ["O", 0.2688, 0.466, 0.6582], ["O", 0.7163, 0.1543, 0.2759], ["O", 0.1091, 0.4934, 0.2391], ["O", 0.4499, 0.1297, 0.1929], ["O", 0.0176, 0.2585, 0.2704], ["O", 0.9142, 0.284, 0.5226]]}, "structure_after_r2scan": {"lattice_angstrom": [[11.756, 0.179, -0.217], [0.179, 11.756, -0.029], [-0.217, -0.029, 10.959]], "sites_fractional": [["O", 0.367, 0.0339, 0.9702], ["Mg", 0.3103, 0.4838, 0.8539], ["O", 0.4724, 0.4679, 0.9099], ["Al", 0.8773, 0.0856, 0.735], ["O", 0.7875, 0.2001, 0.6898], ["O", 0.9108, 0.6927, 0.8733], ["O", 0.1425, 0.6599, 0.4886], ["O", 0.6162, 0.5878, 0.5118], ["Al", 0.8949, 0.9441, 0.558], ["Al", 0.7251, 0.0152, 0.3374], ["O", 0.834, 0.2666, 0.0884], ["O", 0.5657, 0.6306, 0.7646], ["O", 0.8675, 0.515, 0.1021], ["O", 0.5532, 0.917, 0.0878], ["Mg", 0.8722, 0.2199, 0.2673], ["O", 0.08, 0.2858, 0.0271], ["Al", 0.7129, 0.4925, 0.1144], ["O", 0.396, 0.5273, 0.4206], ["Al", 0.8571, 0.9316, 0.1127], ["Al", 0.8451, 0.1339, 0.0173], ["Al", 0.2186, 0.9999, 0.9542], ["Mg", 0.5921, 0.9868, 0.5329], ["Mg", 0.4827, 0.6657, 0.4423], ["Mg", 0.404, 0.7425, 0.1479], ["Al", 0.5354, 0.6022, 0.9189], ["Al", 0.2244, 0.3238, 0.0485], ["O", 0.4355, 0.7091, 0.9709], ["Al", 0.3188, 0.103, 0.488], ["Mg", 0.9704, 0.6488, 0.5197], ["Al", 0.7021, 0.7069, 0.5387], ["O", 0.7489, 0.8073, 0.0848], ["O", 0.6299, 0.3767, 0.093], ["O", 0.8193, 0.9236, 0.2671], ["O", 0.1587, 0.0861, 0.8348], ["Al", 0.3483, 0.8648, 0.6006], ["O", 0.6685, 0.5889, 0.9986], ["O", 0.5317, 0.2144, 0.9724], ["O", 0.2603, 0.643, 0.8109], ["O", 0.6052, 0.8168, 0.5958], ["Al", 0.4064, 0.1659, 0.9079], ["Mg", 0.1879, 0.6178, 0.6572], ["O", 0.2031, 0.1265, 0.5765], ["O", 0.0369, 0.5368, 0.654], ["O", 0.9265, 0.0711, 0.1378], ["Al", 0.8098, 0.4056, 0.4994], ["Al", 0.3735, 0.2194, 0.2867], ["Mg", 0.2688, 0.6354, 0.3801], ["Mg", 0.8146, 0.6743, 0.0098], ["O", 0.9745, 0.8432, 0.0953], ["Mg", 0.8991, 0.5531, 0.7517], ["O", 0.1315, 0.8922, 0.3195], ["O", 0.7585, 0.0122, 0.0024], ["O", 0.3542, 0.9076, 0.1988], ["Mg", 0.9317, 0.3757, 0.0222], ["O", 0.6569, 0.8377, 0.8445], ["Mg", 0.5945, 0.2319, 0.1813], ["O", 0.2548, 0.3, 0.2128], ["O", 0.5938, 0.9519, 0.3535], ["Mg", 0.2466, 0.2104, 0.7336], ["Mg", 0.6068, 0.4898, 0.6581], ["O", 0.0729, 0.6254, 0.0653], ["Mg", 0.0659, 0.153, 0.1415], ["Al", 0.9895, 0.5742, 0.1792], ["Mg", 0.752, 0.1887, 0.5057], ["O", 0.2474, 0.4655, 0.0185], ["O", 0.8225, 0.6871, 0.6362], ["O", 0.5105, 0.739, 0.2867], ["O", 0.0876, 0.2863, 0.6944], ["Al", 0.6621, 0.8976, 0.9905], ["O", 0.4107, 0.9826, 0.527], ["O", 0.4117, 0.8239, 0.7457], ["O", 0.3791, 0.2357, 0.4563], ["O", 0.5909, 0.1556, 0.5467], ["O", 0.205, 0.8778, 0.6294], ["O", 0.7405, 0.7399, 0.3922], ["Mg", 0.8134, 0.795, 0.7728], ["O", 0.9184, 0.1345, 0.8798], ["O", 0.6487, 0.3453, 0.8133], ["O", 0.5015, 0.3152, 0.3094], ["Al", 0.1982, 0.5608, 0.124], ["Al", 0.5368, 0.2788, 0.4685], ["O", 0.8514, 0.9399, 0.7139], ["O", 0.1749, 0.0371, 0.1013], ["Al", 0.5693, 0.3543, 0.9474], ["O", 0.6752, 0.3525, 0.4524], ["O", 0.8704, 0.5256, 0.4407], ["O", 0.9283, 0.6699, 0.2772], ["O", 0.783, 0.4441, 0.6545], ["Mg", 0.5498, 0.2357, 0.7039], ["Al", 0.4377, 0.004, 0.1146], ["Al", 0.8011, 0.616, 0.3355], ["O", 0.28, 0.0871, 0.3312], ["Mg", 0.1312, 0.0151, 0.6768], ["Al", 0.2221, 0.9738, 0.2404], ["Al", 0.1183, 0.4122, 0.6218], ["Al", 0.1344, 0.3483, 0.3097], ["O", 0.9058, 0.3864, 0.8502], ["O", 0.5024, 0.369, 0.5982], ["O", 0.6932, 0.5403, 0.261], ["Mg", 0.9742, 0.8339, 0.2873], ["Al", 0.3245, 0.763, 0.8658], ["O", 0.3565, 0.7721, 0.4736], ["O", 0.4104, 0.1675, 0.7496], ["Al", 0.5579, 0.7784, 0.7414], ["O", 0.2904, 0.2645, 0.9221], ["O", 0.9687, 0.8337, 0.4887], ["Mg", 0.0529, 0.7629, 0.9704], ["Mg", 0.0461, 0.2094, 0.5197], ["O", 0.1517, 0.3678, 0.4692], ["Al", 0.7902, 0.3342, 0.7644], ["Mg", 0.045, 0.2361, 0.8555], ["O", 0.2126, 0.8503, 0.9273], ["O", 0.9791, 0.0669, 0.6102], ["Mg", 0.6529, 0.8143, 0.2475], ["Mg", 0.3474, 0.4065, 0.5288], ["O", 0.7742, 0.0161, 0.4929], ["O", 0.2818, 0.6512, 0.2049], ["Mg", 0.4427, 0.8826, 0.3589], ["Mg", 0.1363, 0.8249, 0.4785], ["Mg", 0.5702, 0.4713, 0.36], ["O", 0.2575, 0.4475, 0.6757], ["O", 0.7212, 0.1573, 0.2946], ["O", 0.104, 0.4801, 0.2313], ["O", 0.4553, 0.1333, 0.1885], ["O", 0.0402, 0.2377, 0.2918], ["O", 0.8893, 0.2779, 0.468]]}, "run_times": ["r²SCAN and HSE06 on the channel's crystal in our DFT code (4 atoms): 11 s on 16 vCPUs (Intel Xeon).", "melt, quench and vibrations of the glass with PET-MAD, 6 runs (126 atoms): 1,269 to 2,663 s each on 4 vCPUs (AMD EPYC, Intel Xeon).", "r²SCAN relaxation of the glass in our DFT code, 6 runs (126 atoms): 90 to 244 s each on 16 vCPUs (AMD EPYC, Intel Xeon).", "levels of the glass in our DFT code, once with HSE06 and twice with dielectric-dependent PBE0, 6 runs (126 atoms): 185 to 324 s each on 16 vCPUs (AMD EPYC).", "melt and quench of the insulator on the channel with PET-MAD, 10 runs (312 atoms): 692 to 1,332 s each on 16 vCPUs (AMD EPYC, Intel Xeon).", "r²SCAN relaxation of the stack in our DFT code, 10 runs (402 atoms): 285 to 746 s each on 16 vCPUs (AMD EPYC, Intel Xeon)."]}